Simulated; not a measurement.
{"formula": "TaV5C6", "space_group": "C2/m", "property": "plasma frequency and Fermi velocity", "method": {"name": "r²SCAN", "program": "The DFT code and BoltzTraP2 26.3.1", "known_error": "In our tests on 28 metals, its plasma frequencies missed the measured ones by 13% in the median and were mostly too high, most of all in the magnets Fe and FeSn, at 1.7 and 2.6 times the measured."}, "notes": ["BoltzTraP2 interpolated the bands from 10946 irreducible k-points. The sums over the Fermi surface are at 300 K, without spin–orbit coupling, averaged over magnetic domains. The plasma frequency is Drude's, unscreened. All electrons are taken to have one mean free path λ, which isn't calculated. Correlations that make electrons heavier are left out.", "These are the figures of the magnetic order that is given, and can change much with that order."], "caution": "The crystal's structure or ground state is in some doubt; see the notes after the results.", "values": {"plasma_frequency_eV": 3.81, "rms_fermi_velocity_1e5_m_per_s": 3.61, "resistivity_times_mean_free_path_1e-16_ohm_m2": 13.0, "lowest_plasma_frequency_eV": 3.65, "highest_plasma_frequency_eV": 4.06, "resistivity_times_mean_free_path_along_best_axis_1e-16_ohm_m2": 11.7, "resistivity_times_mean_free_path_along_worst_axis_1e-16_ohm_m2": 13.8}, "structure": {"cell": {"a": 5.16, "b": 8.943, "c": 5.154, "beta": 109.47}, "sites": [["Ta", "2a", 0, 0, 0], ["V", "2d", 0, 0.5, 0.5], ["V", "4g", 0, 0.3332, 0], ["V", "4h", 0, 0.1693, 0.5], ["C", "4i", 0.2564, 0, 0.7468], ["C", "8j", 0.2447, 0.3301, 0.7441]], "relaxed_in": "r²SCAN", "starting_structure": "a calculated one from the Alexandria database"}, "ground_state": {"method": "r²SCAN", "program": "dft", "energy_above_hull_meV_per_atom": 84, "magnetic_order": "antiferromagnetic"}, "notes_on_the_results": {"notes": ["The plasma frequency is 4.06 eV at 8° from [10−1], 3.71 along b and 3.65 at 8° from [101], with a root mean square of 3.81. On their own k-mesh, these sums have 0.40 states per eV and atom at the Fermi level.", "The resistivity times λ is 11.7 × 10⁻¹⁶ Ω m² at 8° from [10−1] and 13.8 across that direction, with a harmonic mean of 13.0.", "The remaining notes are on the crystal's structure and ground state.", "DFT often gives a metal weak moments that the real one lacks, so this one's may not be real."]}, "run_times": {"this_property": ["r²SCAN single point with band energies, 40 runs (24 atoms, 450 k-points, spin-polarised): from 70 s (bands at 320 k-points) to 2.7 min (bands at 476 k-points) on 16 vCPUs (AMD EPYC), summing to 63 min.", "BoltzTraP2, band interpolation and Boltzmann transport, 3 runs (24 atoms): from 6 s (22 bands, 181 irreducible k-points) to 14 s (24 bands, 1,262 irreducible k-points) on 4 vCPUs (AMD EPYC), summing to 27 s.", "BoltzTraP2, band interpolation and Boltzmann transport, 2 runs (24 atoms, 24 bands): 47 s (3,851 irreducible k-points) and 7.6 min (10,946 irreducible k-points) on 32 vCPUs (AMD EPYC).", "Together these used 21 vCPU-hours."]}}